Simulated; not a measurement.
{"formula": "Sn2GeF6", "space_group": "P-1", "property": "band gap", "method": {"name": "HSE06, without phonons or spin–orbit coupling, but for the values that name the coupling", "program": "dft", "known_error": "In our tests on ten ionic halides to which it gave 4 to 6 eV, HSE06 was 1.1 to 2.6 eV narrower than the measured band gap."}, "notes": ["HSE06's band edges were sought on its k-mesh, at points where the ground state's bands lie at or near their edges, and where its own levels pointed to a narrower gap. So a place that symmetry doesn't fix is usually taken from those bands, and is only rough.", "The change that spin–orbit coupling makes to the gap is from HSE06 made self-consistent with it.", "Coordinates of k are in the reciprocal axes of the conventional cell."], "structure": {"cell": {"a": 6.992, "b": 7.176, "c": 7.226, "alpha": 86.64, "beta": 85.49, "gamma": 62.11}, "sites": [["Sn", "2i", 0.0809, 0.0355, 0.2592], ["Sn", "2i", 0.4148, 0.3654, 0.2692], ["Ge", "2i", 0.2606, 0.2751, 0.8008], ["F", "2i", 0.1266, 0.3499, 0.2736], ["F", "2i", 0.1751, 1.0119, 0.5245], ["F", "2i", 0.2286, 0.6901, 0.2856], ["F", "2i", 0.3252, 0.442, 0.9493], ["F", "2i", 0.3317, 0.3984, 0.5909], ["F", "2i", 0.4404, 0.9372, 0.1949]], "relaxed_in": "r²SCAN", "starting_structure": "a calculated one from the Alexandria database"}, "values": {"band_gap_eV": 4.34, "gap_type": "indirect", "valence_top_at": "near k = (0.23, 0.24, −0.04)", "conduction_bottom_at": "zone-boundary point k = (0.5, 0.5, 0)", "least_direct_gap_eV": 4.38, "least_direct_gap_at": "zone-boundary point k = (0.5, 0.5, 0)", "band_gap_with_spin_orbit_eV": 4.32, "least_direct_gap_with_spin_orbit_eV": 4.36}, "ground_state": {"method": "r²SCAN", "program": "dft", "energy_above_hull_meV_per_atom": 34, "band_gap_eV": 3.74, "band_gap_with_spin_orbit_eV": 3.72, "magnetic_order": "none"}, "notes_on_the_results": {"notes": ["At their nearest, the two edges' k-points lie 0.27 Å⁻¹ apart."]}, "run_times": {"this_property": ["HSE06 single point with band energies, 2 runs (18 atoms): 18 s (18 k-points, bands at 2 k-points) and 32 s (3×3×3 k-mesh, bands at 8 k-points) on 16 vCPUs (AMD EPYC).", "HSE06+SOC single point with band energies (18 atoms, 18 k-points, bands at 2 k-points): 98 s on 32 vCPUs (AMD EPYC).", "Together these used 66 vCPU-minutes."]}}